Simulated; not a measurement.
{"material": "amorphous Hf₈₁Zr₁₉ oxynitride with 48% N", "family": "amorphous high-κ oxides", "design": {"base": "Hf", "second": "Zr", "second_percent": 19, "third": null, "third_percent": 0, "fourth": null, "fourth_percent": 0, "nitrogen": 48}, "nominal_atomic_percent": {"Hf": 31.0, "N": 29.63, "O": 32.1, "Zr": 7.27}, "method": "The learned potential PET-MAD-S 1.6 cooled 6 melts of about 102 atoms (starting temperature 4300 to 4500 K) at 94 to 300 K/ps, with its pressure corrected to DFT's, to 45% of their starting temperature, and then to 300 K in a few ps. r²SCAN+rVV10 then relaxed each glass's atoms and volume at 0 K. Springs kept the hot anions from pairing. So fast a quench leaves more disorder than a real glass has, and the composition may really crystallise or unmix. VASP then calculated the cells in r²SCAN+rVV10 at one k-point, without spin. A cell counts as relaxed if no force is over 0.15 eV/Å. A learned potential proposes how the ions follow a strain or a field, and directions in which it slides are pinned. That can leave one cell's modulus a fifth too high. The moduli are Voigt's averages, an upper bound. Neighbours are counted within 1.32 times the cation's usual distance to its three nearest anions, and their means are over the cations. The mean bond length averages each kind of bond's median. The formation energy is from the elements' crystals and molecules, whose runs had their own cutoff and k-meshes, with no correction. The electrons' responses are plain r²SCAN's. The spectrum is of independent electrons on a finer mesh, with the empty bands raised by HSE06's shift. Tauc's line is fitted where α is 30,000 to 200,000 per cm, and no gap is given where it ends well below the cells' lowest transitions. The index is at 633 nm, from ε∞ in a finite field, with that spectrum's dispersion.", "check_against_measurements": {"summary": "Against measurements on dense films and bulk glasses of oxides and oxynitrides, this method's mean error, and its root-mean-square error in a change, were: density 1% low and 5% (45 cases); Young's modulus 18% low and 21% (29 cases); index 1% high and 3% (34 cases); dielectric constant κ 3% low and 37% (76 cases); Tauc gap 13% low and 23% (31 cases, and 1 with no value). Over amorphous materials of all sorts, they were 1% high and 2% for 50 bond lengths, and 1% high and 13% for 53 coordination numbers. No formation energy or thermal conductivity was compared.", "properties": {"density": {"bar": "met", "least_change_taken_as_resolved": "12%"}, "Young's modulus": {"bar": "missed, with an error in a change of 21% (23% among films), against a bar of 11% and 64% for predicting no change", "least_change_taken_as_resolved": "26%"}, "refractive index": {"bar": "missed, with an error in a change of 4.1% among films, against a bar of 3.5% and 19% for predicting no change", "least_change_taken_as_resolved": "7%"}, "dielectric constant κ": {"bar": "missed, with an error in a change of 37% (45% among films), against a bar of 15% and 90% for predicting no change", "least_change_taken_as_resolved": "57%"}, "Tauc gap": {"bar": "missed, with an error in a change of 23%, against a bar of 9% and 39% for predicting no change", "least_change_taken_as_resolved": "26%"}, "mean bond length": {"bar": "missed, with an error in a change of 2.7% among films, against a bar of 2% and 22% for predicting no change", "least_change_taken_as_resolved": "4%"}, "mean coordination number": {"bar": "missed, with an error in a change of 13% (15% among films), against a bar of 10% and 69% for predicting no change", "least_change_taken_as_resolved": "17%"}}}, "density_g_per_cm3": {"mean": 9.199, "standard_error": 0.084, "cells": 6}, "youngs_modulus_gpa": {"mean": 158.89, "standard_error": 6.07, "cells": 6}, "refractive_index": {"mean": 2.513, "standard_error": 0.01, "cells": 4}, "static_dielectric_constant": {"mean": 27.508, "standard_error": 1.275, "cells": 4}, "tauc_gap_ev": {"mean": 3.086, "standard_error": 0.115, "cells": 4}, "mean_coordination": {"mean": 5.961, "standard_error": 0.039, "cells": 6}, "mean_bond_length_angstrom": {"mean": 2.14, "standard_error": 0.004, "cells": 6}, "formation_energy_ev_per_atom": {"mean": -2.724, "standard_error": 0.006, "cells": 6}, "reuss_lower_bound_on_youngs_modulus_gpa": 125.373, "neighbours": {"Hf": {"N": {"number": 3.153, "median_distance_angstrom": 2.146}, "O": {"number": 2.772, "median_distance_angstrom": 2.121}}, "N": {"Hf": {"number": 3.311, "median_distance_angstrom": 2.146}, "Zr": {"number": 0.728, "median_distance_angstrom": 2.184}}, "O": {"Hf": {"number": 2.673, "median_distance_angstrom": 2.121}, "Zr": {"number": 0.704, "median_distance_angstrom": 2.149}}, "Zr": {"N": {"number": 2.977, "median_distance_angstrom": 2.184}, "O": {"number": 3.136, "median_distance_angstrom": 2.149}}}, "spectrum": {"note": "Near and below the gap it includes the defect states that so fast a quench leaves.", "photon_energy_ev": [2.1, 2.6, 3.1, 3.6, 4.1, 4.6, 5.1, 5.6, 6.1], "epsilon_2": [0.0, 0.0, 0.109, 0.6, 1.793, 3.275, 4.658, 5.425, 6.124]}, "notes_on_the_results": {"remarks": ["2 of the 6 melts showed Bragg peaks at first, and ended amorphous only when cooled again, faster.", "HSE06's highest filled and lowest empty levels at Γ, which may be a defect's, lie 3.15, 3.55, 2.98, 2.98 eV apart in the cells. It puts the six levels on each side of the gap 0.79 eV further apart, on average, than r²SCAN does.", "Tauc's line is fitted to the cells' mean r²SCAN spectrum of independent electrons, raised by that much, where α is 30,000 to 200,000 cm⁻¹. α first reaches 10,000 cm⁻¹ at 3.25 eV and 100,000 cm⁻¹ at 4.00 eV.", "The cells' own indices are 2.504, 2.491, 2.520, 2.537, and those cells' mean density is 9.286 g/cm³."]}, "run_times": ["melt and quench on the learned potential PET-MAD-S 1.6 (with VASP's single points, to correct its pressure), 6 runs (99 to 102 atoms): 3,273 to 5,689 s each on 4 vCPUs (Intel Xeon).", "r²SCAN+rVV10 relaxation in VASP, 6 runs (99 to 102 atoms): 410 to 869 s each on 16 vCPUs (AMD EPYC, Intel Xeon).", "r²SCAN response to a field in VASP, 4 runs (99 to 102 atoms): 1,796 to 2,639 s each on 16 vCPUs (AMD EPYC).", "r²SCAN+rVV10 force constants in VASP, 4 runs (99 to 102 atoms): 928 to 1,230 s each on 16 vCPUs (AMD EPYC).", "r²SCAN+rVV10 elastic constants in VASP, 6 runs (99 to 102 atoms): 1,084 to 1,885 s each on 16 vCPUs (AMD EPYC).", "HSE06 levels in VASP, 4 runs (99 to 102 atoms): 224 to 376 s each on 16 vCPUs (AMD EPYC, Intel Xeon).", "r²SCAN optical spectrum in VASP, 4 runs (99 to 102 atoms): 670 to 1,229 s each on 16 vCPUs (AMD EPYC)."]}